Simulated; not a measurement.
{"formula": "MnAuS2", "space_group": "R-3m", "property": "magnetic ground state among collinear orders", "method": {"name": "r²SCAN", "program": "dft", "known_error": "On metals of V to Ni other than oxides and halides in our tests, it told rightly whether a magnet has a net moment or is an antiferromagnet in 82 of 96, made strong magnets' net moments 14% too large on average, and gave moments to 13 of 22 that have no magnetic order. Its competing phases and elements may have used any of our builds. Put on one zero, their energies agreed within 0.13 meV per atom in nine of ten, but about one magnetic run in fifty ended in another state."}, "notes": ["The moments are spins alone, and a site's is that within a sphere whose radius is about 0.4 of its atom's shortest bond.", "The values with spin–orbit coupling rest on a further run, with no atom moved and the spins started along c. All the others leave it out.", "The polarisation is averaged over about 0.1 eV.", "Without a U, r²SCAN can turn an insulating sulfide or selenide with moments into a metal, as r²SCAN did GaV₄S₈ in our tests, though most such metals had no gap in HSE06 either.", "r²SCAN can give a metal moments that are too large, or that the real one lacks, and can choose the wrong order."], "caution": "Some of these results are doubtful; see the notes after them.", "structure": {"cell": {"a": 3.598, "c": 21.5}, "sites": [["Mn", "3a", 0, 0, 0], ["Au", "3b", 0, 0, 0.5], ["S", "6c", 0, 0, 0.3937]], "relaxed_in": "r²SCAN", "starting_structure": "a calculated one from the Alexandria database"}, "values": {"magnetic_order": "ferromagnetic", "kind_of_order_is_decided_in_this_method": false, "net_moment_μB_per_formula_unit": 4.0, "magnetisation_T": 0.58, "site_moments_μB": {"Mn": 3.84, "S": -0.06}, "spin_polarisation_at_fermi_level_percent": 100, "whole_band_gap_of_the_insulating_spin_eV": 1.26, "with_spin_orbit": {"sizes_of_spin_moments_μB": {"Mn": 3.84}, "net_spin_moment_μB_per_formula_unit": 4.0}, "without_it_on_the_same_k_points": {"sizes_of_spin_moments_μB": {"Mn": 3.84}, "net_spin_moment_μB_per_formula_unit": 4.0}, "list_of_orders": [{"order": "parallel spins", "energy_meV_per_magnetic_atom": 0}, {"order": "spins opposed in none of the Mn–Mn pairs at 3.60 Å and all at 7.46 Å", "energy_meV_per_magnetic_atom": 2.0}, {"order": "spins opposed in 2/3 of the Mn–Mn pairs at 3.60 Å and 1/3 at 7.46 Å", "energy_meV_per_magnetic_atom": 51}, {"order": "spins opposed in 1/3 of the Mn–Mn pairs at 3.60 Å and 1/6 at 7.46 Å", "energy_meV_per_magnetic_atom": 55}]}, "ground_state": {"method": "r²SCAN", "program": "dft", "energy_above_hull_meV_per_atom": 12}, "notes_on_the_results": {"notes": ["By their coarse meshes of k-points, the list's energies can be several meV off.", "The magnetic order is undecided, since the lowest states are too close to rank with confidence. One of them has opposed spins and no net moment, and the values are for another.", "This is the lowest state found from 11 collinear starts. The list's distances and energies, per Mn, are from rougher runs with fewer k-points, on the structure relaxed from parallel spins. With the two compared states relaxed and with the full k-points, the best other state lies 1.6 meV per Mn higher. The list leaves out further states, from +67 up.", "The Mn ions lie on a symmetry axis and, by a rough count from the net moment, may have their d level partly filled, and no run started from a Jahn–Teller distortion that alternates from ion to ion. So r²SCAN could have missed a gap that needs such a distortion, or an order of the orbitals or charges.", "It is a half-metal, with its gap in the minority spin."]}}